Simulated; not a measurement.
{"formula": "C6H12O4S", "space_group": "P2_1", "property": "electric field gradients and quadrupole couplings", "method": {"name": "r²SCAN+rVV10", "program": "dft", "known_error": "In our tests on 74 crystals, 83 quadrupole couplings of various elements lay typically 10% from the measured ones, and within 25% four times in five, though small ones can be far off."}, "notes": ["The gradients are for atoms at rest. Vzz is the tensor's principal value of largest size. A coupling is the size of eQVzz/h, for the isotope's tabulated quadrupole moment Q (Stone, IAEA, INDC(NDS)-0833, 2021). A site's number counts its element's sites in the structure's order.", "Our tests had no ²H. Where water or a CH₃, NH₃ or NH₄ group turns, a measured coupling is an average, and can be far smaller.", "The remaining notes are on the crystal's structure and ground state.", "In a crystal of molecules, the gap in r²SCAN+rVV10 was typically 35 to 45% narrower than by G₀W₀ in our tests."], "caution": "Some of these results are doubtful; see the notes after them.", "values": {"sites": {"C1": {"Vzz_1e21_V_per_m2": 3.91, "asymmetry": 0.14}, "C2": {"Vzz_1e21_V_per_m2": 2.53, "asymmetry": 0.33}, "C3": {"Vzz_1e21_V_per_m2": 1.99, "asymmetry": 0.36}, "C4": {"Vzz_1e21_V_per_m2": 3.27, "asymmetry": 0.14}, "C5": {"Vzz_1e21_V_per_m2": 3.61, "asymmetry": 0.35}, "C6": {"Vzz_1e21_V_per_m2": 3.75, "asymmetry": 0.15}, "H1": {"Vzz_1e21_V_per_m2": 2.53, "asymmetry": 0.02, "isotope": "2H", "quadrupole_coupling_size_MHz": 0.175, "highest_NQR_line_MHz": 0.132}, "H2": {"Vzz_1e21_V_per_m2": 2.64, "asymmetry": 0.02, "isotope": "2H", "quadrupole_coupling_size_MHz": 0.183, "highest_NQR_line_MHz": 0.138}, "H3": {"Vzz_1e21_V_per_m2": 2.55, "asymmetry": 0.08, "isotope": "2H", "quadrupole_coupling_size_MHz": 0.176, "highest_NQR_line_MHz": 0.136}, "H4": {"Vzz_1e21_V_per_m2": 2.88, "asymmetry": 0.2, "isotope": "2H", "quadrupole_coupling_size_MHz": 0.199, "highest_NQR_line_MHz": 0.159}, "H5": {"Vzz_1e21_V_per_m2": 2.61, "asymmetry": 0.06, "isotope": "2H", "quadrupole_coupling_size_MHz": 0.181, "highest_NQR_line_MHz": 0.138}, "H6": {"Vzz_1e21_V_per_m2": 2.69, "asymmetry": 0.07, "isotope": "2H", "quadrupole_coupling_size_MHz": 0.186, "highest_NQR_line_MHz": 0.143}, "H7": {"Vzz_1e21_V_per_m2": 2.62, "asymmetry": 0.08, "isotope": "2H", "quadrupole_coupling_size_MHz": 0.181, "highest_NQR_line_MHz": 0.139}, "H8": {"Vzz_1e21_V_per_m2": 2.73, "asymmetry": 0.03, "isotope": "2H", "quadrupole_coupling_size_MHz": 0.189, "highest_NQR_line_MHz": 0.143}, "H9": {"Vzz_1e21_V_per_m2": 3.39, "asymmetry": 0.13, "isotope": "2H", "quadrupole_coupling_size_MHz": 0.235, "highest_NQR_line_MHz": 0.183}, "H10": {"Vzz_1e21_V_per_m2": 3.4, "asymmetry": 0.15, "isotope": "2H", "quadrupole_coupling_size_MHz": 0.235, "highest_NQR_line_MHz": 0.185}, "H11": {"Vzz_1e21_V_per_m2": 3.57, "asymmetry": 0.17, "isotope": "2H", "quadrupole_coupling_size_MHz": 0.247, "highest_NQR_line_MHz": 0.196}, "H12": {"Vzz_1e21_V_per_m2": 2.65, "asymmetry": 0.06, "isotope": "2H", "quadrupole_coupling_size_MHz": 0.183, "highest_NQR_line_MHz": 0.14}, "O1": {"Vzz_1e21_V_per_m2": -15.8, "asymmetry": 0.91, "Vzz_axis": "at 87° to the line to its nearest atom, an H", "isotope": "17O", "quadrupole_coupling_size_MHz": 9.77, "highest_NQR_line_MHz": 2.62}, "O2": {"Vzz_1e21_V_per_m2": -15.0, "asymmetry": 0.96, "Vzz_axis": "at 89° to the line to its nearest atom, an H", "isotope": "17O", "quadrupole_coupling_size_MHz": 9.29, "highest_NQR_line_MHz": 2.47}, "O3": {"Vzz_1e21_V_per_m2": -15.6, "asymmetry": 0.98, "isotope": "17O", "quadrupole_coupling_size_MHz": 9.68, "highest_NQR_line_MHz": 2.57}, "O4": {"Vzz_1e21_V_per_m2": -16.3, "asymmetry": 0.98, "isotope": "17O", "quadrupole_coupling_size_MHz": 10.1, "highest_NQR_line_MHz": 2.68}, "S": {"Vzz_1e21_V_per_m2": -26.5, "asymmetry": 0.59, "isotope": "33S", "quadrupole_coupling_size_MHz": 44.5, "highest_NQR_line_MHz": 23.5}}}, "structure": {"cell": {"a": 4.646, "b": 8.053, "c": 9.609, "beta": 94.4}, "sites": [["C", "2a", 0.1712, 0, 0.3536], ["C", "2a", 0.1661, 0.9932, 0.0906], ["C", "2a", 0.2, 0.2783, 0.2391], ["C", "2a", 0.2471, 0.901, 0.2259], ["C", "2a", 0.2643, 0.4633, 0.2518], ["C", "2a", 0.3054, 0.1722, 0.3654], ["H", "2a", -0.0366, 0.2686, 0.2244], ["H", "2a", 0.0681, 0.5104, 0.9205], ["H", "2a", 0.064, 0.515, 0.6528], ["H", "2a", 0.0928, 0.8357, 0.4949], ["H", "2a", 0.1159, 0.7876, 0.2241], ["H", "2a", 0.1563, 0.5249, 0.161], ["H", "2a", 0.1697, 0.5115, 0.3449], ["H", "2a", 0.2318, 0.9214, 0.0021], ["H", "2a", 0.3816, 0.3055, 0.5364], ["H", "2a", 0.3552, 0.9924, 0.6492], ["H", "2a", 0.4348, 0.2402, 0.7695], ["H", "2a", 0.4586, 0.6631, 0.6281], ["O", "2a", 0.219, 0.2419, 0.4925], ["O", "2a", 0.2594, 0.9073, 0.4766], ["O", "2a", 0.4377, 1.0072, 0.7453], ["O", "2a", 0.4549, 0.36, 0.7579], ["S", "2a", 0.3418, 0.1932, 0.0825]], "relaxed_in": "r²SCAN+rVV10", "starting_structure": "a measured one from the Crystallography Open Database"}, "ground_state": {"method": "r²SCAN+rVV10", "program": "dft", "energy_above_hull_meV_per_atom": 159, "magnetic_order": "none"}, "notes_on_the_results": {"notes": ["By Löwdin's projections, O1's p orbital along the axis of Vzz holds 1.90 electrons, and the two across it 1.50 each on average; O3's p orbital along the axis of Vzz holds 1.90 electrons, and the two across it 1.50 each on average; O4's p orbital along the axis of Vzz holds 1.91 electrons, and the two across it 1.50 each on average. These counts move charge from anions to cations, so they compare only between sites with like neighbours, and to about 0.03 electron. In our tests such counts followed large changes of a gradient, but not always those of about 10%.", "Where the asymmetry is near 1, Vzz's sign and axis say little.", "The remaining notes are on the crystal's structure and ground state.", "Its volume ends 6% smaller than in the measured structure from which it began. The calculation leaves out thermal and zero-point expansion."]}, "run_times": {"this_property": ["r²SCAN+rVV10 single point with electric field gradients (46 atoms, 108 k-points): 16 s on 16 vCPUs (AMD EPYC).", "r²SCAN+rVV10 single point (46 atoms, 108 k-points): 24 s on 16 vCPUs (AMD EPYC).", "Together these used 11 vCPU-minutes."]}}